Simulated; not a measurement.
{"formula": "Be2PtBr8", "space_group": "C2/m", "property": "spin–orbit splittings at the band edges", "method": {"name": "r²SCAN with spin–orbit coupling", "program": "dft", "known_error": "In our tests on 11 semiconductors with no atom heavier than tellurium, r²SCAN's split-off energies were typically 5% under the measured ones (in Carrier and Wei, arXiv:cond-mat/0403409), while its gaps are usually too narrow, and its spin splittings have had only one test against measurement (Sakano et al., arXiv:1205.3005)."}, "notes": ["The bands, and so the gap, were made self-consistent with spin–orbit coupling, with no atom moved.", "The crystal has an inversion, which with time reversal keeps every level twofold, so no band's spins are split.", "Coordinates of k are in the reciprocal axes of the conventional cell.", "The remaining notes are on the crystal's structure and ground state.", "In our tests on compounds of Rh, Ir, Pd, Pt or Au with oxygen or a halogen, the gap in r²SCAN+rVV10 was typically 30 to 50% narrower than HSE06's, which may itself be too wide."], "values": {"r²SCAN_gap_without_the_coupling_eV": 1.59, "r²SCAN_gap_with_the_coupling_eV": 1.56, "valence_top_at": "near k = (0.22, 0, 0.11)", "conduction_bottom_at": "near k = (0.67, 0, 0.37)", "valence_spin_splitting_meV": 0, "valence_spin_splitting_coefficient_α_eV_Å": 0, "conduction_spin_splitting_meV": 0, "conduction_spin_splitting_coefficient_α_eV_Å": 0}, "structure": {"cell": {"a": 12.859, "b": 7.597, "c": 6.003, "beta": 89.34}, "sites": [["Be", "4i", 0.1678, 0, 0.4056], ["Pt", "2a", 0, 0, 0], ["Br", "4i", 0.1654, 0, 0.7748], ["Br", "4i", 0.328, 0, 0.3462], ["Br", "8j", 0.0815, 0.222, 0.2481]], "relaxed_in": "r²SCAN+rVV10", "starting_structure": "a calculated one from the Alexandria database"}, "ground_state": {"method": "r²SCAN+rVV10", "program": "dft", "energy_above_hull_meV_per_atom": 24, "magnetic_order": "none"}, "notes_on_the_results": {"notes": ["Without the coupling, neither edge is a threefold level that lies clear of the other bands, so no split-off energy is given."]}, "run_times": {"this_property": ["r²SCAN single point, 2 runs (11 atoms): 6 s (30 k-points) and 18 s (120 k-points) on 4 vCPUs (Intel Xeon).", "r²SCAN single point with band energies (11 atoms, 30 k-points, bands at 79 k-points): 6 s on 16 vCPUs (Intel Xeon).", "r²SCAN single point with band energies, 2 runs (11 atoms, 30 k-points): 10 s (bands at 30 k-points) and 11 s (bands at 15 k-points) on 4 vCPUs (Intel Xeon).", "r²SCAN+SOC single point with band energies (11 atoms, 30 k-points, with a search for the band edges over many further k-points): 12 s on 16 vCPUs (Intel Xeon).", "Together these used 7.8 vCPU-minutes."]}}